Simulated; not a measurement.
{"formula": "Ca2Sn", "space_group": "Pnma", "property": "self-trapping of a carrier as a small polaron", "of": {"carrier": "electron"}, "method": {"name": "r²SCAN supercell at one k-point, searched from several distortions in PBEsol, with the carrier's self-interaction avoided by taking its energy from an orbital of the distorted, neutral cell and its forces from a run with a twentieth of it", "program": "VASP 6.6.1, with our DFT code for the permittivities", "known_error": "In 34 cases in oxides and halides, of which only three were free holes, it agreed with measurement on whether a carrier traps itself."}, "notes": ["A starting distortion around a single atom was calculated for Ca, and for no other element.", "The values leave out spin–orbit coupling."], "caution": "The crystal's structure or ground state is in some doubt; see the notes after the results.", "structure": {"cell": {"a": 7.926, "b": 5.067, "c": 9.532}, "sites": [["Ca", "4c", 0.0216, 0.25, 0.1839], ["Ca", "4c", 0.1574, 0.25, 0.5715], ["Sn", "4c", 0.2508, 0.25, 0.8921]], "relaxed_in": "r²SCAN", "starting_structure": "a calculated one from the Materials Project"}, "values": {"trapping_energy_eV": 0.0}, "ground_state": {"method": "r²SCAN", "program": "our DFT code", "energy_above_hull_meV_per_atom": 0, "magnetic_order": "none"}, "notes_on_the_results": {"notes": ["The supercell has 48 atoms, and its images lie 12.4 Å apart. In that cell, at one mean-value k-point, away from Γ, VASP relaxed three starting distortions with PBEsol, in which none bound the electron, and then the likeliest of them with r²SCAN. In r²SCAN, at that k-point, the undistorted cell's lowest empty orbital is 84% on Ca and 16% on Sn, counting only what lies within spheres about the atoms, which would miss much of it if it is s-like.", "No self-trapped electron was found. From the likeliest starting structure it spread too far to count as localised in both functionals, even when the forces that it exerts on the atoms were artificially increased. So the trapping energy is given as 0. A large polaron, wider than the cell, isn't ruled out.", "The remaining notes are on the crystal's structure and ground state.", "In r²SCAN, a gap as narrow as this crystal's is often half the real one, or less."]}, "run_times": {"this_property": ["Our DFT code, r²SCAN single point (12 atoms, 45 k-points): 11 s on 4 vCPUs (AMD EPYC).", "Our DFT code, r²SCAN DFPT permittivity and Born charges with their ground state (12 atoms, 45 k-points): 3.5 min on 16 vCPUs (AMD EPYC).", "Our DFT code, r²SCAN DFPT Γ-point phonons with their ground state (12 atoms, 45 k-points): 17 min on 16 vCPUs (AMD EPYC)."]}}